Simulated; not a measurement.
{"material": "amorphous Hf₆₃Si₃₀Zr₇ oxide", "family": "amorphous high-κ oxides", "design": {"base": "Hf", "second": "Zr", "second_percent": 7, "third": "Si", "third_percent": 30, "fourth": null, "fourth_percent": 0, "nitrogen": 0}, "nominal_atomic_percent": {"Hf": 21.0, "O": 66.67, "Si": 10.0, "Zr": 2.33}, "method": "One cell of this glass, which learned potentials quenched from the melt and DFT then relaxed. One cell's values scatter about the glass's. Springs kept the hot anions from pairing. So fast a quench leaves more disorder than a real glass has, and the composition may really crystallise or unmix. VASP then calculated the cells in r²SCAN+rVV10 at one k-point, without spin. A cell counts as relaxed if no force is over 0.15 eV/Å. A learned potential proposes how the ions follow a strain or a field, and directions in which it slides are pinned. That can leave one cell's modulus a fifth too high. The moduli are Voigt's averages, an upper bound. Neighbours are counted within 1.32 times the cation's usual distance to its three nearest anions, and their means are over the cations. The mean bond length averages each kind of bond's median. The formation energy is from the elements' crystals and molecules, whose runs had their own cutoff and k-meshes, with no correction. The electrons' responses are plain r²SCAN's. The spectrum is of independent electrons on a finer mesh, with the empty bands raised by HSE06's shift. Tauc's line is fitted where α is 30,000 to 200,000 per cm, and no gap is given where it ends well below the cells' lowest transitions. The index is at 633 nm, from ε∞ in a finite field, with that spectrum's dispersion.", "check_against_measurements": {"summary": "Against measurements on dense films and bulk glasses of oxides and oxynitrides, this method's mean error, and its root-mean-square error in a change, were: density 1% low and 5% (45 cases); Young's modulus 18% low and 21% (29 cases); index 1% high and 3% (34 cases); dielectric constant κ 3% low and 37% (76 cases); Tauc gap 13% low and 23% (31 cases, and 1 with no value). Over amorphous materials of all sorts, they were 1% high and 2% for 50 bond lengths, and 1% high and 13% for 53 coordination numbers. No formation energy or thermal conductivity was compared.", "properties": {"density": {"bar": "met", "least_change_taken_as_resolved": "12%"}, "Young's modulus": {"bar": "missed, with an error in a change of 21% (23% among films), against a bar of 11% and 64% for predicting no change", "least_change_taken_as_resolved": "26%"}, "refractive index": {"bar": "missed, with an error in a change of 4.1% among films, against a bar of 3.5% and 19% for predicting no change", "least_change_taken_as_resolved": "7%"}, "dielectric constant κ": {"bar": "missed, with an error in a change of 37% (45% among films), against a bar of 15% and 90% for predicting no change", "least_change_taken_as_resolved": "57%"}, "Tauc gap": {"bar": "missed, with an error in a change of 23%, against a bar of 9% and 39% for predicting no change", "least_change_taken_as_resolved": "26%"}, "mean bond length": {"bar": "missed, with an error in a change of 2.7% among films, against a bar of 2% and 22% for predicting no change", "least_change_taken_as_resolved": "4%"}, "mean coordination number": {"bar": "missed, with an error in a change of 13% (15% among films), against a bar of 10% and 69% for predicting no change", "least_change_taken_as_resolved": "17%"}}}, "atoms_in_the_cell": {"Hf": 21, "O": 66, "Si": 10, "Zr": 2}, "density_g_per_cm3": 6.865, "youngs_modulus_gpa": 121.707, "mean_coordination": 5.455, "mean_bond_length_angstrom": 2.013, "formation_energy_ev_per_atom": -3.468, "bulk_modulus_gpa": 93.748, "shear_modulus_gpa": 47.407, "failures": [], "structure_from_the_learned_potential": {"cubic_cell_side_angstrom": 10.874, "positions_angstrom": {"Hf": [[3.6, 10.219, 3.961], [0.435, 6.743, 4.69], [4.747, 7.278, 2.796], [4.332, 4.775, 7.9], [4.748, 2.426, 5.764], [5.575, 10.343, 8.041], [7.384, 0.03, 5.024], [8.576, 3.259, 1.01], [5.541, 4.592, 0.255], [0.007, 10.447, 5.109], [4.238, 9.97, 0.825], [2.889, 4.198, 3.234], [1.873, 7.25, 1.234], [4.384, 7.649, 9.269], [2.199, 10.654, 7.301], [5.672, 1.671, 2.567], [1.439, 3.282, 5.865], [2.407, 3.827, 0.23], [9.799, 9.279, 0.102], [6.063, 7.805, 5.835], [7.636, 9.237, 2.332]], "O": [[8.849, 5.569, 8.358], [10.661, 8.64, 4.502], [3.054, 2.635, 4.561], [9.041, 10.273, 6.321], [3.04, 6.223, 2.729], [0.539, 8.24, 0.172], [4.032, 3.833, 9.766], [1.552, 3.623, 2.039], [4.062, 0.63, 7.266], [1.913, 7.438, 5.783], [6.572, 3.124, 1.363], [0.284, 0.159, 0.539], [9.564, 5.004, 1.258], [4.795, 9.632, 9.763], [9.614, 9.872, 9.099], [3.236, 3.332, 7.016], [1.923, 5.673, 0.103], [0.828, 0.216, 3.275], [3.999, 0.548, 2.357], [8.367, 3.312, 3.217], [5.718, 8.883, 1.909], [7.29, 3.429, 8.316], [9.074, 7.949, 7.521], [9.157, 1.884, 7.451], [4.045, 3.723, 1.514], [0.223, 6.678, 2.58], [8.35, 1.411, 0.185], [1.181, 2.388, 10.344], [10.082, 1.972, 2.182], [10.789, 3.076, 4.571], [0.969, 1.326, 6.57], [10.151, 6.034, 6.076], [7.525, 4.615, 10.544], [4.415, 6.638, 6.458], [9.564, 3.411, 9.779], [7.457, 8.932, 4.279], [9.271, 0.967, 4.457], [7.718, 9.749, 0.221], [3.064, 8.95, 2.411], [3.581, 7.928, 0.241], [2.172, 10.301, 5.322], [4.616, 8.605, 4.533], [5.846, 8.241, 7.955], [8.683, 6.011, 3.533], [5.81, 0.592, 0.637], [6.734, 1.59, 6.39], [5.687, 3.235, 4.004], [7.525, 6.359, 6.137], [9.552, 10.136, 2.047], [2.896, 6.364, 8.27], [6.313, 9.811, 6.276], [7.161, 0.343, 2.953], [5.188, 0.666, 4.556], [2.886, 0.328, 0.008], [8.871, 7.701, 1.439], [5.866, 6.361, 4.188], [5.571, 4.132, 6.46], [0.392, 9.544, 7.057], [8.216, 3.699, 5.818], [3.192, 8.776, 7.68], [1.714, 4.991, 4.742], [1.109, 0.411, 8.941], [5.602, 6.092, 1.446], [5.354, 5.916, 9.404], [6.907, 0.44, 9.064], [0.612, 3.807, 7.6]], "Si": [[1.472, 0.791, 10.458], [2.988, 7.312, 6.906], [8.913, 6.436, 7.002], [9.706, 9.422, 7.554], [7.198, 0.377, 10.649], [10.662, 0.442, 2.107], [9.615, 2.422, 3.766], [9.504, 6.317, 2.16], [7.827, 2.659, 6.985], [8.341, 4.31, 9.188]], "Zr": [[10.79, 2.264, 8.442], [7.234, 4.8, 4.476]]}}, "structure_relaxed_by_dft": {"cubic_cell_side_angstrom": 10.841, "positions_angstrom": {"Hf": [[3.57, 10.205, 3.939], [0.453, 6.698, 4.66], [4.72, 7.275, 2.797], [4.319, 4.759, 7.874], [4.702, 2.395, 5.761], [5.565, 10.329, 8.011], [7.36, 0.03, 4.999], [8.555, 3.242, 1.005], [5.526, 4.579, 0.246], [0.013, 10.416, 5.095], [4.234, 9.94, 0.81], [2.97, 4.164, 3.256], [1.88, 7.229, 1.235], [4.381, 7.629, 9.234], [2.191, 10.615, 7.282], [5.642, 1.675, 2.535], [1.417, 3.261, 5.848], [2.408, 3.804, 0.253], [9.772, 9.244, 0.105], [6.056, 7.797, 5.821], [7.619, 9.2, 2.328]], "O": [[8.826, 5.552, 8.326], [10.642, 8.598, 4.484], [3.006, 2.567, 4.566], [9.013, 10.245, 6.296], [3.03, 6.2, 2.734], [0.555, 8.22, 0.161], [4.021, 3.806, 9.742], [1.595, 3.61, 2.076], [4.046, 0.647, 7.226], [1.922, 7.423, 5.744], [6.557, 3.1, 1.324], [0.289, 0.156, 0.54], [9.564, 4.973, 1.251], [4.791, 9.611, 9.724], [9.579, 9.875, 9.076], [3.217, 3.311, 7.007], [1.965, 5.659, 0.095], [0.841, 0.224, 3.269], [3.975, 0.55, 2.332], [8.291, 3.285, 3.204], [5.693, 8.875, 1.915], [7.24, 3.428, 8.306], [9.042, 7.931, 7.499], [9.105, 1.868, 7.43], [4.061, 3.677, 1.507], [0.234, 6.655, 2.56], [8.362, 1.382, 0.196], [1.163, 2.388, 10.331], [10.058, 1.981, 2.181], [10.718, 3.126, 4.565], [0.938, 1.306, 6.529], [10.138, 6.008, 6.052], [7.51, 4.638, 10.528], [4.416, 6.616, 6.454], [9.521, 3.394, 9.752], [7.442, 8.893, 4.273], [9.244, 0.973, 4.444], [7.687, 9.703, 0.222], [3.041, 8.912, 2.407], [3.59, 7.913, 0.244], [2.161, 10.26, 5.314], [4.6, 8.603, 4.528], [5.851, 8.225, 7.937], [8.65, 5.987, 3.516], [5.795, 0.594, 0.623], [6.692, 1.586, 6.367], [5.571, 3.266, 3.956], [7.504, 6.337, 6.111], [9.525, 10.106, 2.051], [2.878, 6.333, 8.243], [6.283, 9.792, 6.25], [7.145, 0.342, 2.936], [5.172, 0.669, 4.525], [2.89, 0.343, 10.837], [8.855, 7.671, 1.427], [5.832, 6.35, 4.185], [5.547, 4.108, 6.422], [0.397, 9.506, 7.044], [8.174, 3.687, 5.798], [3.19, 8.752, 7.663], [1.759, 4.965, 4.744], [1.108, 0.411, 8.91], [5.576, 6.073, 1.453], [5.339, 5.89, 9.366], [6.902, 0.458, 9.026], [0.592, 3.787, 7.588]], "Si": [[1.469, 0.794, 10.426], [2.976, 7.286, 6.884], [8.895, 6.418, 6.971], [9.676, 9.401, 7.537], [7.191, 0.373, 10.612], [10.632, 0.448, 2.102], [9.566, 2.435, 3.759], [9.483, 6.288, 2.148], [7.781, 2.655, 6.971], [8.306, 4.311, 9.169]], "Zr": [[10.734, 2.245, 8.426], [7.18, 4.785, 4.461]]}}, "run_times": ["melt and quench on the learned potential PET-MAD-S 1.6 (with VASP's single points, to correct its pressure), 6 runs (99 to 102 atoms): 4,678 to 7,222 s each on 4 vCPUs (AMD EPYC, Intel Xeon).", "r²SCAN+rVV10 relaxation in VASP, 6 runs (99 to 102 atoms): 303 to 609 s each on 16 vCPUs (AMD EPYC, Intel Xeon).", "r²SCAN response to a field in VASP, 4 runs (99 to 102 atoms): 1,027 to 2,019 s each on 16 vCPUs (AMD EPYC, Intel Xeon).", "r²SCAN+rVV10 force constants in VASP, 4 runs (99 to 102 atoms): 677 to 1,091 s each on 16 vCPUs (AMD EPYC).", "r²SCAN+rVV10 elastic constants in VASP, 6 runs (99 to 102 atoms): 708 to 1,473 s each on 16 vCPUs (AMD EPYC, Intel Xeon).", "HSE06 levels in VASP, 4 runs (99 to 102 atoms): 166 to 246 s each on 16 vCPUs (AMD EPYC).", "r²SCAN optical spectrum in VASP, 4 runs (99 to 102 atoms): 507 to 865 s each on 16 vCPUs (AMD EPYC, Intel Xeon)."]}